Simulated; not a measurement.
{"formula": "Be0.967Ag0.033Se", "space_group": "F-43m", "property": "random alloy", "of": {"alloy": "Be1-xAgxSe", "x": 0.033}, "method": {"name": "r²SCAN on a special quasirandom cell of 60 atoms, at 0 K and without the entropy of mixing", "program": "The DFT code, and icet 4.0 for the arrangement", "known_error": "We have no test on such alloys, and in our tests on six alloys of two metals, the mixing energy missed the measured or fitted one by 17 meV per atom on average, and by 48 in Cu–Au."}, "notes": ["Be and Ag differ by an odd number of valence electrons. The cell has no spin and no defect to compensate that, where a real alloy may trap or compensate its carriers.", "In our tests two codes' mixing energies differed by up to 1.3 meV per atom, which here would be 0.08 eV in the interaction parameter.", "Neither end member was found to have moments, and the cell was calculated without spin.", "The cell holds a single Ag atom, so it shows an isolated impurity and no clusters.", "The distances are means over each shared site's 4 nearest atoms.", "The formation energy is relative to hcp Be, fcc Ag and trigonal Se.", "Our list of phases has no other structure of this formula, so none was compared."], "caution": "Some of these results are doubtful; see the notes after them.", "values": {"mixing_energy_meV_per_atom": 17.4, "interaction_parameter_eV_per_shared_site": 1.08, "formation_energy_eV_per_atom": -0.887, "density_g_per_cm3": 4.34, "volume_Å3_per_atom": 17.46, "volume_above_vegards_law_percent": 0.0, "mean_nearest_neighbour_distances_Å": {"Be–Se": 2.24, "Ag–Se": 2.52}}, "structure": {"cell": {"a": 5.188}, "sites": [[{"Be": 0.967, "Ag": 0.033}, "4a", 0, 0, 0], ["Se", "4c", 0.25, 0.25, 0.25]], "relaxed_in": "r²SCAN", "starting_structure": "one between the relaxed BeSe and AgSe, both begun in the structure of BeSe, which is a calculated one from the Materials Project"}, "ground_state": {"method": "r²SCAN", "program": "dft", "energy_above_hull_meV_per_atom": 24}, "notes_on_the_results": {"notes": ["The cell has no gap in r²SCAN, so HSE06 wasn't run.", "Among measured and predicted phases the hull is of BeSe (F-43m), AgSe2 (Pnnm) and Ag2Se (P2_12_12_1), and lies 7 meV per atom below the end members in this structure, from which the mixing energy is taken.", "The mixing energy takes the end members on the cell's own k-points, and would be 17.4 meV per atom with them on their usual meshes. In our tests on small cells of metals, the k-points left errors of up to 4 meV per atom in the mixing energy.", "The structure is the supercell's average, in BeSe's symmetry, and the atoms lie up to 0.28 Å from its sites. A learned potential took the relaxation's first steps, and DFT finished it."]}, "run_times": {"this_property": ["r²SCAN single point, 12 runs: from 3 s (2 atoms, 1,024 k-points, light settings) to 36 s (4 atoms, 512 k-points, spin-polarised, light settings) on 4 vCPUs, summing to 2.7 min.", "r²SCAN single point (60 atoms, 96 k-points): 4.6 min on 16 vCPUs (AMD EPYC).", "r²SCAN relaxation, 6 runs (2 atoms): from 3 s (7×7×7 k-mesh, 3 steps) to 54 s (12×12×12 k-mesh, spin-polarised, 3 steps) on 4 vCPUs, summing to 2.6 min.", "r²SCAN relaxation (60 atoms, 48 k-points, 4 steps): 7.0 min on 16 vCPUs (AMD EPYC).", "r²SCAN single point with band energies, 3 runs (2 atoms): from 2 s (7×7×7 k-mesh, bands at 68 k-points) to 8 s (1,024 k-points, bands at 145 k-points) on 4 vCPUs, summing to 12 s.", "The learned potential PET-MAD, first guess at the structure, which DFT may not use (2 atoms): 11 s on 4 vCPUs (AMD EPYC).", "The learned potential PET-MAD, relaxations of the shaken end members, with the choice of their supercell (60 atoms): 61 s on 4 vCPUs (AMD EPYC).", "icet and the learned potential PET-MAD, search for a special quasirandom structure, and its relaxation to start DFT from (60 atoms): 34 s on 4 vCPUs (AMD EPYC).", "Together these used 3.6 vCPU-hours.", "Its runs, timed or not, include those on its pure end members."]}}